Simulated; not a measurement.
{"formula": "HfPd6Cu5", "space_group": "Cmmm", "property": "relaxed structure and formation energy", "method": {"name": "r²SCAN", "program": "dft", "known_error": "On alloys and other crystals with few anions or none in our tests, it missed measured formation enthalpies by 0.05 eV per atom and volumes by 1.5% on average. Its competing phases and elements may have used any of our builds. Put on one zero, their energies agreed within 0.13 meV per atom in nine of ten, but about one magnetic run in fifty ended in another state."}, "notes": ["A learned potential took the relaxation's first steps, and DFT finished it. No distortion of lower symmetry was looked for, except any that an order of spins or orbitals brings, so the crystal may be unstable against one.", "The values with spin–orbit coupling rest on a further run, with no atom moved. All the others leave it out.", "The hull is built from a list of measured and predicted phases of these elements, in the same method. Most of those were relaxed by a learned potential and then loosely by DFT, which in a few left the potential's cell as it was.", "In our tests the cohesive energies of 22 transition metals missed by 0.4 eV per atom on average, and a compound carries its elements' errors in proportion.", "The states at the Fermi level are averaged over about 0.1 eV.", "A label such as Pd1 counts that element's sites, in the structure's order.", "The formation energy is relative to hcp Hf, fcc Pd (ferromagnetic in r²SCAN, unlike the real metal; the moments lower that metal by about 10 meV per Pd atom) and fcc Cu.", "Our list of phases has no other structure of this formula, so none was compared."], "values": {"formation_energy_eV_per_atom": -0.347, "energy_above_hull_meV_per_atom": 30, "cohesive_energy_eV_per_atom": 4.55, "band_gap_eV": 0.0, "states_at_fermi_level_per_eV_per_atom": 0.32, "unenhanced_sommerfeld_coefficient_mJ_per_K2_per_mol_of_atoms": 0.76, "density_g_per_cm3": 11.28, "volume_Å3_per_atom": 13.92, "magnetic_order": "none", "formation_energy_with_spin_orbit_eV_per_atom": -0.346, "band_gap_with_spin_orbit_eV": 0.0, "states_at_fermi_level_with_spin_orbit_per_eV_per_atom": 0.32, "dimensions_of_bonding": 3, "is_polar": false, "nearest_neighbours_Å": {"Pd–Cu": 2.59, "Hf–Pd": 2.68}, "neighbours": {"Hf": "8 Pd (4 at 2.68 and 4 at 2.69 Å) and 4 Cu at 2.88 Å [cuboctahedron]", "Pd1": "6 Cu (2 at 2.59, 2 at 2.62 and 2 at 2.71 Å), 2 Hf at 2.68 Å and 4 Pd at 2.86 Å [cuboctahedron]", "Pd2": "7 Cu at 2.61 to 2.68 Å, 1 Hf at 2.69 Å and 4 Pd (2 at 2.81 and 2 at 2.86 Å) [cuboctahedron]", "Cu1": "8 Pd (4 at 2.62 and 4 at 2.63 Å) and 4 Cu at 2.82 Å [cuboctahedron]", "Cu2": "8 Pd (2 at 2.61, 4 at 2.68 and 2 at 2.71 Å), 2 Cu at 2.77 Å and 2 Hf at 2.88 Å [cuboctahedron]", "Cu3": "8 Pd (2 at 2.59, 2 at 2.62 and 4 at 2.63 Å) and 4 Cu (2 at 2.82 and 2 at 2.88 Å) [cuboctahedron]"}, "lowest_mixture_of_other_formulas": [{"formula": "HfPd5Cu2", "space_group": "I4/mmm", "share_of_atoms": 0.667, "formation_energy_eV_per_atom": -0.514, "structure_is_by_analogy": true}, {"formula": "PdCu3", "space_group": "P4/mmm", "share_of_atoms": 0.333, "formation_energy_eV_per_atom": -0.102, "structure_is_from": "the Materials Project"}], "energy_above_that_mixture_meV_per_atom": 30}, "structure": {"cell": {"a": 4.036, "b": 12.025, "c": 6.884}, "sites": [["Hf", "2a", 0, 0, 0], ["Pd", "4l", 0, 0.5, 0.2568], ["Pd", "8n", 0, 0.1684, 0.2562], ["Cu", "2d", 0, 0, 0.5], ["Cu", "4i", 0, 0.3288, 0], ["Cu", "4j", 0, 0.3357, 0.5]], "relaxed_in": "r²SCAN", "before_relaxation": {"source": "a calculated one from the Alexandria database", "space_group": "Cmmm", "cell": {"a": 4.054, "b": 12.017, "c": 7.098}, "sites": [["Hf", "2a", 0, 0, 0], ["Pd", "4l", 0, 0.5, 0.2536], ["Pd", "8n", 0, 0.1679, 0.2556], ["Cu", "2d", 0, 0, 0.5], ["Cu", "4i", 0, 0.328, 0], ["Cu", "4j", 0, 0.3362, 0.5]]}}, "notes_on_the_results": {"notes": ["The relaxed crystal is itself among the listed phases, one from Alexandria.", "No lower state came from starting with parallel spins."]}, "run_times": {"relaxation_and_ground_state": ["The learned potential PET-MAD, first guess at the structure, which DFT may not use (12 atoms): 16 s on 4 vCPUs (AMD EPYC).", "r²SCAN single point, 5 runs (12 atoms): from 28 s (192 k-points, light settings) to 67 s (480 k-points) on 4 vCPUs (Intel Xeon), summing to 3.6 min.", "r²SCAN relaxation (12 atoms, 240 k-points, 6 steps): 12 s on 16 vCPUs (AMD EPYC).", "r²SCAN single point with band energies (12 atoms, 300 k-points, bands at 244 k-points): 17 s on 16 vCPUs (AMD EPYC).", "r²SCAN single point with density of states (12 atoms, 144 k-points, 1,152-point k-mesh for the density of states): 11 s on 16 vCPUs (AMD EPYC).", "r²SCAN+SOC single point with density of states (12 atoms, 144 k-points, 1,152-point k-mesh for the density of states): 42 s on 16 vCPUs (AMD EPYC).", "Together these used 38 vCPU-minutes."]}}